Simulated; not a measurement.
{"material": "amorphous SiO₂/largely crystalline HfO₂ with an oxide layer of 50% Ag and 50% Ge", "family": "dipole layers between amorphous silica and largely crystalline hafnia", "design": {"dopant": "Ag", "codopant": "Ge", "share": 50}, "added_cations_1e14_per_cm2": {"Ag": 3.63, "Ge": 3.63}, "method": "Learned potentials made this structure. NEP89 quenched the two films, and PET-MAD relaxed them, and then, with every mass set to 25 u, melted the middle of the stack at 5000 K, held it at 3200 K for 4.5 ps, cooled it to 1400 K in 9 ps and then to 100 K, and relaxed it. r²SCAN at 500 eV (PAW, Γ point, dipole correction) then relaxed it for up to 12 steps, towards 0.12 eV/Å. Atoms tagged 0 stayed where the potentials put them, and those tagged 2 moved as one body. The undoped stacks' and crystalline oxides' values were calculated beforehand in the DFT code, with the same PAW files. A threshold shift is the vacuum step of a blank, which is the same stack with a layer of HfO₂, less this stack's.", "check_against_measurements": "This method missed its check: for six elements, differences between mean shifts were 0.32 V off, where 0.25 was allowed and predicting no change gives 0.44. That supports a large change's direction, and not its size. The other quantities are unchecked. No measured shift was compared for Ag. No measured shift was compared for Ge.", "limits": "There is no silicon channel, gate metal or fixed charge, and the layer was put at the interface by hand. The potentials have no explicit long-range electrostatics. PET-MAD's energies favour large dipoles more than r²SCAN's do, so it probably exaggerates differences between layers. The slab's free faces can set its gap. The melt's height is fixed by an assumed volume for each oxide, which the added thickness mostly repeats.", "note": "This is one small glass. Its step scatters from glass to glass by 0.6 to 1.2 V, depending on the layer, so only the mean of many is a prediction. A state's shares are as the DFT code divides it among the atoms, and another division would give other shares.", "zero_of_the_shifts": "The blank only adds HfO₂ to HfO₂, which should shift nothing, yet its vacuum step lies 0.26 ± 0.05 V from that of the stack with no layer, for an unknown cause. So the zero of these shifts is unsure by about that much, and those from the blank were mostly more negative than the measured ones.", "threshold_shift_of_all_cells_V": {"mean": -0.768, "standard_error": 0.079, "cells": 123, "mean_from_the_stack_with_no_layer": -0.512}, "r2SCAN": {"vacuum_step_hafnia_less_silica_eV": -0.25, "slab_gap_eV": 3.265, "highest_filled_state_shares": {"Si": 0.0, "O": 0.4, "Hf": 0.03, "Ge": 0.0, "Ag": 0.56}, "lowest_empty_state_shares": {"Si": 0.04, "O": 0.56, "Hf": 0.09, "Ge": 0.08, "Ag": 0.24}, "threshold_shift_V": -1.017, "largest_force_left_eV_per_angstrom": 0.094, "dopants": {"Ag": {"effective_coordination_number": 3.7, "oxygen_bond_angstrom": 2.352, "share_of_its_oxygens_on_Si": 0.29, "share_of_its_oxygens_on_Hf": 0.79}, "Ge": {"effective_coordination_number": 3.98, "oxygen_bond_angstrom": 1.748, "share_of_its_oxygens_on_Si": 0.47, "share_of_its_oxygens_on_Hf": 0.47}}, "Si_O_Si_bridges": 42, "oxygens_on_one_Si": 12, "O_O_bonds": 0}, "structure_from_the_learned_potentials": {"cell_angstrom": [10.5, 10.5, 29.0], "elements": "Si O Si O O O O O O Si O O Si O O O Si O O O Si O O O Si O O O O O Si O Si Si Si Si Si Si O O O O O Si Si O O O Si O O Si O Si Si O O Si O Si O O O O Si O O O O O Si O O O O Hf O O O O Hf O O Hf O Hf Hf O O O O O Hf O Hf O Hf O Hf Hf Hf O Hf O Hf O Hf O Hf O O Hf O O Hf O Hf O O O O O O Hf Hf Hf Hf O O O O Hf O O O O O O O O O Hf O O Ge Ag O O O Ag O O Ge O Ag O Ge O O O Ge Ag", "tags": "110101100111101110000000111110101111000111001001001010011001101110010001122221121222121211112112111212122211222112112211121112211222222211112212111111111111111111", "positions_angstrom": [[8.837, 4.662, 12.316], [10.14, 9.964, 10.18], [9.562, 9.841, 6.615], [6.832, 9.8, 13.555], [8.583, 8.67, 6.007], [9.36, 9.769, 14.434], [1.715, 1.65, 12.182], [3.155, 3.699, 8.171], [9.185, 4.072, 5.911], [3.526, 5.282, 11.654], [2.93, 0.21, 10.125], [3.953, 2.314, 10.918], [8.628, 6.645, 11.017], [2.905, 9.26, 7.903], [4.876, 8.724, 9.668], [6.403, 2.982, 10.455], [3.222, 9.238, 9.494], [1.441, 1.63, 7.606], [7.373, 2.01, 6.09], [2.531, 6.176, 7.62], [7.741, 3.559, 6.542], [5.068, 5.57, 7.9], [2.299, 7.861, 5.68], [6.284, 1.317, 8.362], [0.465, 8.707, 10.857], [1.541, 2.616, 9.881], [9.939, 7.453, 10.535], [4.903, 4.474, 11.935], [7.35, 9.813, 10.193], [8.574, 0.166, 7.632], [6.567, 8.489, 9.671], [7.752, 3.458, 8.197], [4.078, 6.146, 14.29], [7.233, 2.357, 9.252], [5.254, 2.953, 11.566], [8.707, 0.162, 10.555], [7.122, 0.737, 7.105], [2.515, 6.272, 6.003], [0.587, 4.054, 7.626], [0.575, 8.981, 12.452], [8.755, 0.415, 12.146], [3.474, 5.619, 10.051], [2.121, 0.061, 5.702], [1.067, 1.28, 6.037], [0.315, 9.049, 14.069], [4.037, 5.784, 5.526], [10.129, 0.573, 5.703], [1.965, 8.414, 10.222], [3.575, 5.255, 8.455], [0.416, 9.106, 7.127], [5.672, 2.133, 12.913], [7.108, 8.424, 6.706], [7.568, 4.061, 13.095], [5.492, 5.781, 6.34], [1.964, 9.177, 6.577], [7.155, 7.318, 10.7], [8.793, 6.315, 12.655], [1.657, 3.068, 8.342], [7.347, 8.009, 8.266], [2.512, 1.638, 10.759], [8.638, 5.026, 10.701], [6.373, 9.893, 6.547], [1.294, 2.972, 14.568], [10.104, 3.729, 12.556], [8.212, 0.088, 13.625], [0.985, 2.749, 5.328], [1.237, 5.369, 5.455], [8.531, 1.616, 9.878], [6.233, 7.219, 6.074], [6.572, 4.59, 6.014], [0.334, 4.105, 6.025], [3.323, 7.272, 15.203], [0.552, 1.78, 20.003], [2.285, 8.197, 21.851], [0.522, 3.264, 23.666], [4.034, 7.083, 22.138], [5.78, 5.677, 21.652], [9.708, 6.24, 18.223], [3.849, 9.619, 16.475], [7.538, 0.457, 23.603], [5.661, 0.507, 19.427], [4.03, 3.268, 23.665], [0.528, 0.455, 23.609], [4.028, 1.832, 22.14], [5.667, 6.194, 14.691], [0.534, 7.081, 22.145], [8.562, 5.337, 19.385], [7.526, 3.266, 23.662], [5.707, 1.37, 17.608], [7.994, 7.708, 16.446], [6.962, 9.434, 18.589], [8.834, 0.941, 17.326], [9.276, 4.416, 23.24], [4.616, 9.345, 19.568], [5.785, 7.803, 19.274], [2.272, 0.42, 21.655], [8.615, 9.465, 17.442], [9.688, 9.834, 19.15], [2.33, 3.892, 16.032], [2.276, 4.415, 23.24], [9.18, 1.504, 19.248], [5.778, 2.948, 21.845], [2.36, 0.49, 16.213], [4.026, 5.707, 23.606], [0.524, 1.83, 22.138], [4.04, 8.516, 23.666], [6.92, 6.038, 16.312], [4.068, 3.763, 17.325], [5.779, 4.417, 23.234], [7.534, 8.516, 23.664], [5.784, 8.2, 21.843], [0.919, 8.93, 18.778], [0.832, 7.272, 20.013], [9.277, 5.676, 21.659], [2.328, 6.039, 19.514], [1.682, 2.233, 17.152], [9.287, 9.668, 23.235], [9.287, 8.198, 21.851], [3.796, 1.754, 15.546], [2.01, 0.018, 18.219], [7.482, 7.032, 20.058], [0.539, 8.513, 23.672], [5.243, 7.272, 17.347], [2.241, 2.187, 19.113], [10.097, 6.562, 16.242], [7.529, 1.832, 22.134], [5.787, 9.665, 23.235], [9.071, 3.463, 18.924], [8.643, 5.233, 15.718], [5.781, 0.424, 21.652], [7.525, 5.709, 23.612], [7.534, 7.083, 22.139], [4.03, 0.457, 23.608], [2.275, 2.944, 21.854], [9.282, 0.423, 21.648], [2.27, 5.672, 21.656], [4.078, 1.811, 19.915], [6.909, 5.267, 18.168], [4.144, 6.669, 19.976], [3.733, 6.518, 12.717], [0.528, 5.705, 23.616], [2.285, 9.666, 23.24], [7.364, 1.54, 20.022], [9.276, 2.95, 21.846], [6.88, 2.763, 14.002], [5.371, 9.85, 15.002], [2.188, 4.466, 12.063], [8.026, 1.522, 14.427], [1.388, 10.024, 14.825], [9.1, 3.083, 16.381], [10.472, 8.555, 17.101], [6.263, 3.371, 15.54], [3.698, 7.905, 16.773], [3.522, 4.694, 14.654], [6.82, 7.606, 13.359], [0.233, 7.556, 14.631], [1.248, 3.217, 12.866], [2.104, 4.159, 19.136], [1.156, 5.349, 16.458], [2.456, 7.531, 17.965], [5.036, 2.54, 16.547], [5.352, 4.181, 19.588]]}, "structure_after_r2SCAN": {"cell_angstrom": [10.5, 10.5, 29.0], "elements": "Si O Si O O O O O O Si O O Si O O O Si O O O Si O O O Si O O O O O Si O Si Si Si Si Si Si O O O O O Si Si O O O Si O O Si O Si Si O O Si O Si O O O O Si O O O O O Si O O O O Hf O O O O Hf O O Hf O Hf Hf O O O O O Hf O Hf O Hf O Hf Hf Hf O Hf O Hf O Hf O Hf O O Hf O O Hf O Hf O O O O O O Hf Hf Hf Hf O O O O Hf O O O O O O O O O Hf O O Ge Ag O O O Ag O O Ge O Ag O Ge O O O Ge Ag", "tags": "110101100111101110000000111110101111000111001001001010011001101110010001122221121222121211112112111212122211222112112211121112211222222211112212111111111111111111", "positions_angstrom": [[8.848, 4.666, 12.255], [10.158, 9.964, 10.108], [9.562, 9.841, 6.615], [6.889, 9.84, 13.546], [8.583, 8.67, 6.007], [9.417, 9.772, 14.384], [1.724, 1.652, 12.17], [3.155, 3.699, 8.171], [9.185, 4.072, 5.911], [3.512, 5.278, 11.624], [2.91, 0.188, 10.125], [3.964, 2.282, 10.887], [8.628, 6.647, 10.972], [2.905, 9.26, 7.903], [4.88, 8.728, 9.658], [6.402, 2.997, 10.434], [3.225, 9.226, 9.49], [1.441, 1.63, 7.606], [7.373, 2.01, 6.09], [2.531, 6.176, 7.62], [7.741, 3.559, 6.542], [5.068, 5.57, 7.9], [2.299, 7.861, 5.68], [6.284, 1.317, 8.362], [0.469, 8.706, 10.801], [1.543, 2.609, 9.875], [9.927, 7.467, 10.488], [4.875, 4.452, 11.905], [7.361, 9.814, 10.172], [8.574, 0.166, 7.632], [6.569, 8.489, 9.671], [7.752, 3.458, 8.197], [4.087, 6.148, 14.21], [7.233, 2.356, 9.248], [5.25, 2.939, 11.542], [8.73, 0.155, 10.512], [7.122, 0.737, 7.105], [2.515, 6.272, 6.003], [0.587, 4.054, 7.626], [0.594, 8.993, 12.385], [8.807, 0.393, 12.097], [3.469, 5.632, 10.03], [2.121, 0.061, 5.702], [1.067, 1.28, 6.037], [0.35, 9.021, 14.004], [4.037, 5.784, 5.526], [10.129, 0.573, 5.703], [1.966, 8.386, 10.184], [3.575, 5.255, 8.455], [0.416, 9.106, 7.127], [5.699, 2.116, 12.874], [7.108, 8.424, 6.706], [7.554, 4.065, 12.984], [5.492, 5.781, 6.34], [1.964, 9.177, 6.577], [7.154, 7.316, 10.686], [8.804, 6.314, 12.604], [1.657, 3.068, 8.342], [7.347, 8.009, 8.266], [2.513, 1.623, 10.75], [8.667, 5.035, 10.64], [6.373, 9.893, 6.547], [1.302, 2.983, 14.527], [10.1, 3.722, 12.511], [8.283, 0.111, 13.587], [0.985, 2.749, 5.328], [1.237, 5.369, 5.455], [8.535, 1.616, 9.857], [6.233, 7.219, 6.074], [6.572, 4.59, 6.014], [0.334, 4.105, 6.025], [3.339, 7.281, 15.111], [0.49, 1.688, 19.886], [2.224, 8.081, 21.719], [0.461, 3.147, 23.534], [3.973, 6.967, 22.006], [5.719, 5.56, 21.52], [9.688, 6.091, 18.087], [3.892, 9.581, 16.435], [7.478, 0.34, 23.471], [5.613, 0.427, 19.303], [3.969, 3.151, 23.532], [0.468, 0.338, 23.477], [3.967, 1.716, 22.008], [5.678, 6.178, 14.587], [0.473, 6.964, 22.012], [8.538, 5.227, 19.264], [7.465, 3.15, 23.53], [5.697, 1.327, 17.491], [7.971, 7.613, 16.35], [6.919, 9.347, 18.519], [8.785, 0.816, 17.233], [9.216, 4.3, 23.107], [4.549, 9.274, 19.446], [5.729, 7.736, 19.199], [2.212, 0.304, 21.522], [8.588, 9.349, 17.381], [9.671, 9.731, 19.065], [2.37, 3.897, 15.976], [2.215, 4.299, 23.108], [9.121, 1.389, 19.149], [5.717, 2.832, 21.712], [2.416, 0.459, 16.12], [3.966, 5.591, 23.474], [0.463, 1.714, 22.005], [3.98, 8.399, 23.534], [6.924, 5.922, 16.202], [4.145, 3.802, 17.192], [5.718, 4.301, 23.102], [7.473, 8.4, 23.532], [5.724, 8.084, 21.711], [0.913, 8.855, 18.682], [0.768, 7.172, 19.877], [9.216, 5.56, 21.527], [2.271, 5.945, 19.384], [1.759, 2.198, 17.047], [9.226, 9.552, 23.103], [9.227, 8.082, 21.719], [3.852, 1.719, 15.434], [1.974, -0.032, 18.101], [7.431, 6.91, 19.924], [0.478, 8.397, 23.54], [5.231, 7.18, 17.273], [2.189, 2.078, 19.029], [10.092, 6.498, 16.121], [7.469, 1.716, 22.001], [5.726, 9.549, 23.102], [9.047, 3.351, 18.814], [8.655, 5.18, 15.533], [5.721, 0.307, 21.52], [7.464, 5.592, 23.479], [7.473, 6.967, 22.007], [3.97, 0.34, 23.476], [2.214, 2.828, 21.722], [9.222, 0.307, 21.516], [2.21, 5.556, 21.524], [4.034, 1.719, 19.793], [6.927, 5.112, 18.016], [4.08, 6.582, 19.854], [3.726, 6.532, 12.647], [0.467, 5.589, 23.484], [2.225, 9.549, 23.108], [7.307, 1.455, 19.902], [9.215, 2.834, 21.714], [6.929, 2.765, 13.927], [5.456, 9.85, 15.016], [2.161, 4.474, 12.005], [8.121, 1.569, 14.336], [1.451, 9.956, 14.757], [9.13, 3.055, 16.373], [10.449, 8.446, 17.03], [6.318, 3.366, 15.465], [3.705, 7.86, 16.699], [3.524, 4.694, 14.561], [7.021, 7.65, 13.49], [0.236, 7.516, 14.521], [1.247, 3.225, 12.831], [2.094, 4.065, 18.983], [1.195, 5.355, 16.37], [2.443, 7.481, 17.866], [5.065, 2.529, 16.444], [5.283, 4.16, 19.472]]}, "run_times": ["melt and quench of 2 cells with the learned potential PET-MAD, 64 runs (162 atoms): 2,078 to 6,622 s each on 4 vCPUs (AMD EPYC, Intel Xeon).", "r²SCAN relaxation, 127 runs (162 atoms): 109 to 910 s each on 16 vCPUs (AMD EPYC, Intel Xeon).", "HSE06 single point, 3 runs (162 atoms): 580 to 706 s each on 16 vCPUs (AMD EPYC)."]}